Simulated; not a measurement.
{"formula": "Au2PbP2", "space_group": "Cmcm", "property": "Mössbauer parameters", "of": {"nucleus": "197Au"}, "method": {"name": "r²SCAN", "program": "dft", "known_error": "Those of linear gold(I) were 11 to 38% too small, and those of square-planar gold(III) up to 1.9 mm/s off, most of all where the measured one is near zero."}, "notes": ["Spin–orbit coupling is left out, which can move the gradients at and beside Au and Pb. In our tests it moved some heavy elements' by next to nothing, and Bi's in Bi₂Se₃ by over half.", "The line was fitted to shifts from −1.47 to +2.45 mm/s, so one outside that range may be further off."], "structure": {"cell": {"a": 3.281, "b": 11.45, "c": 11.264}, "sites": [["Au", "4a", 0, 0, 0], ["Au", "4c", 0, 0.2232, 0.25], ["Pb", "4c", 0, 0.4758, 0.25], ["P", "8f", 0, 0.2014, 0.0436]], "relaxed_in": "r²SCAN", "starting_structure": "a measured one from the Crystallography Open Database"}, "values": {"sites": {"Au1": {"isomer_shift_mm_per_s": null, "quadrupole_splitting_mm_per_s": -4.4, "Vzz_1e21_V_per_m2": -41.5, "asymmetry": 0.03, "Vzz_axis": "towards a neighbouring P"}, "Au2": {"isomer_shift_mm_per_s": null, "quadrupole_splitting_mm_per_s": -5.03, "Vzz_1e21_V_per_m2": -47.3, "asymmetry": 0.13, "Vzz_axis": "along c (towards a neighbouring P)"}}}, "ground_state": {"method": "r²SCAN", "program": "dft", "energy_above_hull_meV_per_atom": 0, "magnetic_order": "none"}, "notes_on_the_results": {"notes": ["The parameters are for atoms at rest. Velocities are for the γ ray of 77.3 keV. The splitting has the sign of eQVzz, for the ground level's tabulated quadrupole moment Q of +547 mb (Stone, IAEA, INDC(NDS)-0833, 2021). A site's number counts its element's sites in the structure's order.", "At Au1 the isomer shift comes out as +3.29 mm/s.", "At Au2 the isomer shift comes out as +3.91 mm/s.", "By Löwdin's projections in the DFT code, Au1's d orbitals hold 9.60 electrons, and dxy + dx²−y² − (dxz + dyz)/2 − dz² is +0.20, with z along the axis of Vzz; Au2's d orbitals hold 9.59 electrons, and dxy + dx²−y² − (dxz + dyz)/2 − dz² is +0.21, with z along the axis of Vzz. These counts move charge from anions to cations, so they compare only between sites with like neighbours, and to about 0.03 electron. A positive imbalance makes Vzz more positive, but uneven p orbitals, which aren't counted, often outweigh it.", "The isomer shift is against a source in Pt, from the density at the nucleus by a straight line that is fitted to the measured shifts of 12 sites. It misses those by nearly a fifth of their range, so the shift isn't given as a value."]}, "run_times": {"this_property": ["r²SCAN single point with electric field gradients (10 atoms, 1,920 k-points): 71 s on 4 vCPUs (Intel Xeon).", "r²SCAN single point with electric field gradients on a coarser k-mesh as a check (10 atoms, 882 k-points): 41 s on 4 vCPUs (Intel Xeon).", "r²SCAN single point (10 atoms, 450 k-points): 29 s on 4 vCPUs (AMD EPYC).", "Together these used 9.4 vCPU-minutes."]}}